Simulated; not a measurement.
{"formula": "CaCu2Sn2", "space_group": "C2/m", "property": "electric field gradients and quadrupole couplings", "method": {"name": "r²SCAN", "program": "dft", "known_error": "In our tests on 74 crystals, 83 quadrupole couplings of various elements lay typically 10% from the measured ones, and within 25% four times in five, though small ones can be far off."}, "notes": ["The gradients are for atoms at rest. Vzz is the tensor's principal value of largest size. A coupling is the size of eQVzz/h, for the isotope's tabulated quadrupole moment Q (Stone, IAEA, INDC(NDS)-0833, 2021).", "Spin–orbit coupling is left out, which can move the gradients at and beside Sn. In our tests it moved some heavy elements' by next to nothing, and Bi's in Bi₂Se₃ by over half."], "caution": "Some of these results are doubtful; see the notes after them.", "structure": {"cell": {"a": 10.953, "b": 4.209, "c": 4.816, "beta": 108.06}, "sites": [["Ca", "2a", 0, 0, 0], ["Cu", "4i", 0.2609, 0, 0.8655], ["Sn", "4i", 0.3567, 0, 0.4318]], "relaxed_in": "r²SCAN", "starting_structure": "a calculated one from the Materials Project"}, "values": {"sites": {"Ca": {"Vzz_1e21_V_per_m2": -1.76, "asymmetry": 0.81, "isotope": "43Ca", "quadrupole_coupling_size_MHz": 1.74, "highest_NQR_line_MHz": 0.346}, "Cu": {"Vzz_1e21_V_per_m2": 2.58, "asymmetry": 0.53, "Vzz_axis": "at 87° to its shortest bond (to Cu)", "isotope": "63Cu", "quadrupole_coupling_size_MHz": 13.7, "highest_NQR_line_MHz": 7.17}, "Sn": {"Vzz_1e21_V_per_m2": -19.3, "asymmetry": 0.84}}}, "ground_state": {"method": "r²SCAN", "program": "dft", "energy_above_hull_meV_per_atom": 0, "magnetic_order": "none"}, "notes_on_the_results": {"notes": ["By Löwdin's projections, Cu's d orbitals hold 9.75 electrons, and dxy + dx²−y² − (dxz + dyz)/2 − dz² is −0.02, with z along the axis of Vzz. These counts move charge from anions to cations, so they compare only between sites with like neighbours, and to about 0.03 electron. A positive imbalance makes Vzz more positive, but uneven p orbitals, which aren't counted, often outweigh it.", "At Ca and Sn, a coarser mesh of k-points may change the gradient by up to a quarter, or by 0.04 × 10²¹ V/m² where it is small.", "Where the asymmetry is near 1, Vzz's sign and axis say little.", "The remaining notes are on the crystal's structure and ground state.", "Learned potentials relaxed some other structures of this formula and put them higher, and DFT didn't calculate them, so one may still be lower."]}, "run_times": {"this_property": ["r²SCAN single point with electric field gradients, 2 runs (5 atoms): 7 s (1,755 k-points) and 19 s (4,080 k-points) on 16 vCPUs (AMD EPYC).", "r²SCAN single point (5 atoms, 864 k-points): 22 s on 4 vCPUs (AMD EPYC).", "Together these used 8.4 vCPU-minutes."]}}